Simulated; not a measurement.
{"formula": "Bi12NiO20", "space_group": "C2", "property": "electric field gradients and quadrupole couplings", "method": {"name": "r²SCAN+U (U = 2.4 eV on Ni)", "program": "our DFT code", "known_error": "In our tests on 74 crystals, none a known magnet or with a U, 83 quadrupole couplings lay typically 10% from the measured ones, but small ones can be far off, and in four salts with nearly degenerate d orbitals Fe's Mössbauer splittings were mostly 1.6 to 3 times too large."}, "notes": ["The gradients are for atoms at rest. Vzz is the tensor's principal value of largest size. A coupling is the size of eQVzz/h, for the isotope's tabulated quadrupole moment Q (Stone, IAEA, INDC(NDS)-0833, 2021, and for Bi arXiv:2503.19488). A site's number counts its element's sites in the structure's order. The gradients are calculated with harder PAW data than usual, which can change the gradients at elements other than Bi by about a tenth.", "Spin–orbit coupling is left out, which can move the gradients at and beside Bi. In our tests it moved some heavy elements' by next to nothing, and Bi's in Bi₂Se₃ by over half.", "The gradient at Ni is less sure than the known error says. In our repeats of gradients over 0.3 × 10²¹ V/m² that passed our other checks, our DFT code's and VASP's sizes differed by over a quarter at 17 of 48 sites of Ni and 12 of 44 of Ir, against 4% of all others.", "The gradients are those of the magnetic state, whose order, uneven filling of the orbitals or slight distortion can give a site a gradient or an asymmetry that the structure's symmetry forbids. Where it makes a site's atoms differ, the largest is given. An NQR line leaves out the hyperfine field of that order, which would split it.", "The remaining notes are on the crystal's structure and ground state.", "The ground state's band edges weren't searched for again with spin–orbit coupling, so its gap with that may be too wide. The ground state's two gaps alone don't show whether spin–orbit coupling has inverted the bands.", "In our tests on oxides, the gap in r²SCAN with a U missed measured ones by 0.5 eV on average, and was about as often too wide as too narrow.", "r²SCAN+U can choose the wrong magnetic order, or give one to a crystal that really has none."], "caution": "Some of these results are doubtful; see the notes after them.", "values": {"sites": {"Bi1": {"Vzz_1e21_V_per_m2": -62.2, "asymmetry": 0.06, "Vzz_axis": "at 18° to its shortest bond (to O)", "isotope": "209Bi", "quadrupole_coupling_size_MHz": 635, "highest_NQR_line_MHz": 106}, "Bi2": {"Vzz_1e21_V_per_m2": -60.7, "asymmetry": 0.39, "Vzz_axis": "at 28° to its shortest bond (to O)", "isotope": "209Bi", "quadrupole_coupling_size_MHz": 620, "highest_NQR_line_MHz": 102}, "Bi3": {"Vzz_1e21_V_per_m2": -59.9, "asymmetry": 0.15, "Vzz_axis": "at 22° to its shortest bond (to O)", "isotope": "209Bi", "quadrupole_coupling_size_MHz": 611, "highest_NQR_line_MHz": 102}, "Bi4": {"Vzz_1e21_V_per_m2": -58.5, "asymmetry": 0.14, "Vzz_axis": "at 22° to its shortest bond (to O)", "isotope": "209Bi", "quadrupole_coupling_size_MHz": 597, "highest_NQR_line_MHz": 99.3}, "Bi5": {"Vzz_1e21_V_per_m2": -66.5, "asymmetry": 0.19, "Vzz_axis": "at 20° to its shortest bond (to O)", "isotope": "209Bi", "quadrupole_coupling_size_MHz": 679, "highest_NQR_line_MHz": 113}, "Bi6": {"Vzz_1e21_V_per_m2": -63.7, "asymmetry": 0.28, "Vzz_axis": "at 20° to its shortest bond (to O)", "isotope": "209Bi", "quadrupole_coupling_size_MHz": 650, "highest_NQR_line_MHz": 108}, "Ni": {"Vzz_1e21_V_per_m2": -4.21, "asymmetry": 0.79, "isotope": "61Ni", "quadrupole_coupling_size_MHz": 16.5, "highest_NQR_line_MHz": 9.07}, "O1": {"Vzz_1e21_V_per_m2": 5.86, "asymmetry": 0.79, "isotope": "17O", "quadrupole_coupling_size_MHz": 3.63, "highest_NQR_line_MHz": 0.994}, "O2": {"Vzz_1e21_V_per_m2": 6.05, "asymmetry": 0.84, "isotope": "17O", "quadrupole_coupling_size_MHz": 3.74, "highest_NQR_line_MHz": 1.02}, "O3": {"Vzz_1e21_V_per_m2": 4.05, "asymmetry": 0.23, "isotope": "17O", "quadrupole_coupling_size_MHz": 2.51, "highest_NQR_line_MHz": 0.744}, "O4": {"Vzz_1e21_V_per_m2": -6.06, "asymmetry": 0.55, "isotope": "17O", "quadrupole_coupling_size_MHz": 3.75, "highest_NQR_line_MHz": 1.07}, "O5": {"Vzz_1e21_V_per_m2": 5.99, "asymmetry": 0.71, "isotope": "17O", "quadrupole_coupling_size_MHz": 3.71, "highest_NQR_line_MHz": 1.03}, "O6": {"Vzz_1e21_V_per_m2": 6.52, "asymmetry": 0.76, "isotope": "17O", "quadrupole_coupling_size_MHz": 4.03, "highest_NQR_line_MHz": 1.11}, "O7": {"Vzz_1e21_V_per_m2": -6.34, "asymmetry": 0.17, "isotope": "17O", "quadrupole_coupling_size_MHz": 3.93, "highest_NQR_line_MHz": 1.17}, "O8": {"Vzz_1e21_V_per_m2": -6.25, "asymmetry": 0.25, "isotope": "17O", "quadrupole_coupling_size_MHz": 3.87, "highest_NQR_line_MHz": 1.15}, "O9": {"Vzz_1e21_V_per_m2": 6.08, "asymmetry": 0.75, "isotope": "17O", "quadrupole_coupling_size_MHz": 3.76, "highest_NQR_line_MHz": 1.04}, "O10": {"Vzz_1e21_V_per_m2": 5.91, "asymmetry": 0.7, "isotope": "17O", "quadrupole_coupling_size_MHz": 3.66, "highest_NQR_line_MHz": 1.02}}}, "structure": {"cell": {"a": 14.282, "b": 10.22, "c": 10.158, "beta": 134.62}, "sites": [["Bi", "4c", 0.0104, 0, 0.8365], ["Bi", "4c", 0.0189, 0.3633, 0.1971], ["Bi", "4c", 0.1706, 0.6741, 0.4876], ["Bi", "4c", 0.1824, 0.0138, 0.6674], ["Bi", "4c", 0.1819, 0.7061, 0.865], ["Bi", "4c", 0.1832, 0.368, 0.6988], ["Ni", "2a", 0, 0.6914, 0], ["O", "4c", 0.0114, 0.4369, 0.6442], ["O", "4c", 0.0141, 0.9421, 0.3821], ["O", "4c", 0.0966, 0.7984, 0.208], ["O", "4c", 0.1148, 0.5979, 0.0163], ["O", "4c", 0.1274, 0.1827, 0.8802], ["O", "4c", 0.1387, 0.2063, 0.3913], ["O", "4c", 0.1944, 0.8885, 0.9982], ["O", "4c", 0.1949, 0.4978, 0.3896], ["O", "4c", 0.2494, 0.3245, 0.2374], ["O", "4c", 0.2486, 0.5584, 0.7356]], "relaxed_in": "r²SCAN+U (U = 2.4 eV on Ni)", "starting_structure": "a calculated one from the Alexandria database"}, "ground_state": {"method": "r²SCAN+U", "program": "our DFT code", "energy_above_hull_meV_per_atom": 45, "magnetic_order": "ferromagnetic"}, "notes_on_the_results": {"notes": ["By Löwdin's projections, Bi1's p orbital along the axis of Vzz holds 0.68 electrons, and the two across it 0.53 each on average; Bi5's p orbital along the axis of Vzz holds 0.69 electrons, and the two across it 0.53 each on average; Bi6's p orbital along the axis of Vzz holds 0.68 electrons, and the two across it 0.53 each on average. These counts move charge from anions to cations, so they compare only between sites with like neighbours, and to about 0.03 electron. In our tests an imbalance of under 0.2 electron followed the gradient poorly.", "Where the asymmetry is near 1, Vzz's sign and axis say little.", "The remaining notes are on the crystal's structure and ground state.", "The crystal's relaxation began in space group I23 with 33 atoms in the primitive cell, and didn't keep that symmetry.", "The electrons with a U may settle in several states, and this is the lowest that a search found in this cell."]}, "run_times": {"this_property": ["Our DFT code, r²SCAN+U single point with electric field gradients, 2 runs (66 atoms, spin-polarised, 800 eV cutoff): 14 min (48 k-points) and 35 min (96 k-points) on 32 vCPUs.", "Our DFT code, r²SCAN+U single point (66 atoms, 96 k-points, spin-polarised): 11 min on 32 vCPUs (AMD EPYC).", "Together these used 33 vCPU-hours."]}}